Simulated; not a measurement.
{"formula": "ZnS", "space_group": "F-43m", "property": "shifts of the vibrations at Γ with pressure", "method": {"name": "harmonic modes at Γ, from force constants by perturbation theory in r²SCAN, in cells with 2% less and more volume, with the shape and atoms relaxed", "program": "The DFT code, with our own scripts for the modes and their slopes", "known_error": "In our tests on 14 insulators without moments, half of 62 measured slopes, all under 10 cm⁻¹ per GPa, were met within 0.4, and nine in ten within 1.1."}, "notes": ["A Grüneisen parameter is −d ln ν/d ln V, and a slope is that times the frequency over the bulk modulus, both at zero pressure and 0 K.", "Polar modes are taken at their transverse frequencies.", "In our tests, two codes' Grüneisen parameters differed by up to 0.15 for lines above 170 cm⁻¹, and mostly by up to 0.4 for those from 90 to 150, and none under 90 was compared.", "The remaining notes are on the crystal's structure and ground state.", "The gap in r²SCAN is typically 20 to 30% too narrow, by our tests."], "values": {"highest_mode_slope_cm-1_per_GPa": 6.2, "highest_mode_gruneisen_parameter": 1.78, "least_gruneisen_parameter_of_modes_from_50_cm-1": 1.78, "modes": [{"frequency_cm-1": 273, "symmetry": "T2", "allowed_in": "Raman and infrared", "gruneisen_parameter": 1.78, "slope_cm-1_per_GPa": 6.2, "kinetic_energy_and_motion": "S 67%, Zn 33%"}], "bulk_modulus_GPa": 79}, "measured": ["The measured highest Raman-active phonon that isn't an LO mode is 278 cm⁻¹, at 16 K, by Raman scattering (Serrano et al., Physical Review B, 2004).", "A measured frequency includes anharmonicity, which a harmonic one leaves out, and a mode that the measurement doesn't see can lie higher.", "Measured: bulk modulus 77.1 GPa (cubic).", "Measured: bulk modulus 77.1 GPa.", "Measured: bulk modulus 75.2 GPa (sphalerite)."], "structure": {"cell": {"a": 5.39}, "sites": [["Zn", "4a", 0, 0, 0], ["S", "4c", 0.25, 0.25, 0.25]], "relaxed_in": "r²SCAN", "starting_structure": "a measured one from the Crystallography Open Database"}, "ground_state": {"method": "r²SCAN", "program": "dft", "energy_above_hull_meV_per_atom": 0, "magnetic_order": "none"}, "notes_on_the_results": {"notes": ["A separate calculation of its harmonic spectrum, by frozen waves, found no imaginary mode at its own wavevectors."]}, "run_times": {"this_property": ["r²SCAN relaxation in a fixed cell, 3 runs (2 atoms, 1,024 k-points, 1 step): 2 to 7 s each on 4 vCPUs, summing to 11 s.", "r²SCAN DFPT Γ-point phonons with their ground state, 3 runs (2 atoms, 7×7×7 k-mesh): 6 to 23 s each on 4 vCPUs, summing to 36 s.", "Together these used 3.1 vCPU-minutes."]}}